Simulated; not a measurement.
{"material": "amorphous Co₆₉B₁₈Zr₁₃", "nominal_atomic_percent": {"B": 18.0, "Co": 69.0, "Zr": 13.0}, "how_its_cells_were_made": "The learned potential PET-OMat-S 1.0 cooled 4 melts of about 100 atoms (starting temperature 3000 to 3300 K) at 83 to 90 K/ps, with its pressure corrected to DFT's, to 45% of their starting temperature, and then to 300 K in a few ps. VASP, in r²SCAN at one k-point, with collinear spin from a ferromagnetic start, then relaxed each glass's atoms and volume at 0 K. So fast a quench leaves more disorder than a real glass has, and the composition may really crystallise or unmix.", "cell": "Number 4 of 4. One cell's values scatter about the glass's.", "atoms_in_the_cell": {"B": 18, "Co": 70, "Zr": 13}, "structure": {"method": "A learned potential's quench, relaxed in r²SCAN by VASP.", "cubic_cell_side_angstrom": 10.425, "positions_angstrom": {"B": [[0.13, 6.6, 6.55], [9.8, 8.33, 3.55], [4.65, 2.94, 4.49], [10.13, 2.81, 2.51], [0.45, 6.95, 2.85], [4.2, 10.01, 9.85], [9.66, 7.86, 0.06], [1.24, 6.38, 9.43], [4.19, 1.9, 1.24], [3.22, 4.8, 7.75], [2.61, 6.53, 5.26], [8.12, 8.68, 3.27], [10.27, 5.45, 8.24], [1.21, 9.78, 1.2], [7.66, 5.62, 5.11], [8.43, 5.28, 1.05], [5.12, 2.66, 8.22], [5.37, 5.93, 10.09]], "Co": [[2.76, 2.2, 4.95], [4.97, 7.17, 8.22], [10.04, 5.89, 10.41], [5.06, 1.26, 3.17], [6.66, 6.79, 1.15], [8.61, 1.51, 8.46], [1.05, 7.68, 0.87], [10.14, 7.53, 8.51], [0.36, 1.55, 4.44], [3.6, 9.1, 3.91], [3.36, 4.73, 4.39], [6.16, 3.32, 2.88], [8.65, 1.51, 6.02], [6.96, 8.69, 7.93], [3.69, 3.26, 2.66], [3.29, 3.26, 8.86], [8.1, 8.84, 9.93], [5.26, 4.74, 8.5], [2.6, 7.08, 3.1], [6.35, 1.78, 1.17], [3.07, 8.86, 1.41], [3.29, 5.8, 9.45], [1.18, 9.06, 3.06], [9.35, 6.34, 4.16], [0.26, 1.31, 1.28], [6.2, 9.45, 3.82], [4.89, 9.67, 7.99], [5.08, 8.05, 2.38], [1.01, 2.11, 9.01], [6.56, 2.23, 5.0], [8.93, 9.88, 7.49], [7.18, 10.23, 5.76], [6.81, 2.69, 9.48], [1.38, 3.37, 3.33], [0.79, 9.01, 6.99], [6.35, 1.13, 7.53], [8.3, 3.08, 1.89], [4.57, 6.92, 4.44], [1.88, 6.46, 7.37], [9.78, 3.36, 7.61], [4.38, 3.37, 6.48], [5.56, 8.36, 5.97], [1.33, 4.45, 9.05], [4.87, 10.3, 1.31], [5.84, 4.73, 4.75], [4.97, 5.42, 2.53], [9.64, 9.42, 1.59], [4.65, 1.51, 9.78], [9.96, 9.89, 5.01], [4.15, 5.83, 6.42], [6.81, 7.11, 3.88], [3.97, 6.77, 0.89], [7.54, 5.21, 2.89], [8.92, 7.17, 1.83], [6.66, 4.46, 0.58], [9.96, 4.92, 2.32], [0.96, 7.74, 5.06], [9.02, 5.47, 6.65], [3.22, 8.4, 6.33], [0.35, 1.08, 6.84], [7.12, 9.39, 1.57], [6.49, 6.3, 6.59], [4.43, 3.86, 0.42], [5.53, 8.34, 10.16], [1.92, 10.2, 5.26], [6.49, 0.1, 9.75], [2.3, 2.67, 0.54], [8.41, 0.87, 0.38], [1.09, 5.47, 4.23], [2.48, 0.39, 0.05]], "Zr": [[1.47, 3.85, 6.37], [0.08, 10.12, 9.5], [8.48, 7.92, 5.87], [8.35, 0.85, 3.21], [7.73, 6.22, 9.06], [2.84, 0.9, 7.81], [9.59, 3.39, 10.27], [1.9, 5.14, 1.39], [4.62, 0.53, 5.54], [9.08, 3.69, 4.57], [2.66, 8.34, 9.06], [7.12, 3.71, 7.02], [2.48, 0.88, 2.75]]}}, "density": {"method": "The volume that VASP's r²SCAN gave after the learned potential's quench.", "known_error": "Against 31 measured amorphous metals it was 3% high on average, and its root-mean-square error in a change was 9%.", "g_per_cm3": 8.07}}